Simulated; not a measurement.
{"formula": "Hf4ZrTi3", "space_group": "Pmm2", "property": "plasma frequency and Fermi velocity", "method": {"name": "r²SCAN", "program": "Our DFT code and BoltzTraP2 26.3.1", "known_error": "In our tests on 28 metals, its plasma frequencies missed the measured ones by 13% in the median and were mostly too high, most of all in the magnets Fe and FeSn, at 1.7 and 2.6 times the measured."}, "notes": ["BoltzTraP2 interpolated the bands from 562 irreducible k-points. The sums over the Fermi surface are at 300 K, without spin–orbit coupling. The plasma frequency is Drude's, unscreened. All electrons are taken to have one mean free path λ, which isn't calculated. Correlations that make electrons heavier are left out.", "These are the figures of the magnetic order that is given, and can change much with that order."], "caution": "The crystal's structure or ground state is in some doubt; see the notes after the results.", "values": {"plasma_frequency_eV": 2.62, "rms_fermi_velocity_1e5_m_per_s": 2.41, "resistivity_times_mean_free_path_1e-16_ohm_m2": 18.8, "lowest_plasma_frequency_eV": 2.44, "highest_plasma_frequency_eV": 2.94, "resistivity_times_mean_free_path_along_best_axis_1e-16_ohm_m2": 15.7, "resistivity_times_mean_free_path_along_worst_axis_1e-16_ohm_m2": 21.5, "spin_polarisation_of_current_percent": -17}, "structure": {"cell": {"a": 3.049, "b": 4.748, "c": 11.366}, "sites": [["Hf", "1a", 0, 0, 0], ["Hf", "1b", 0, 0.5, 0.3423], ["Hf", "1c", 0.5, 0, 0.4853], ["Hf", "1d", 0.5, 0.5, 0.8548], ["Zr", "1a", 0, 0, 0.7324], ["Ti", "1b", 0, 0.5, 0.6021], ["Ti", "1c", 0.5, 0, 0.2318], ["Ti", "1d", 0.5, 0.5, 0.1092]], "relaxed_in": "r²SCAN", "starting_structure": "a calculated one from the Alexandria database"}, "ground_state": {"method": "r²SCAN", "program": "our DFT code", "energy_above_hull_meV_per_atom": 49, "magnetic_order": "ferromagnetic", "kind_of_order_is_decided_in_this_method": false}, "repeats": [{"of": "a sum over the Fermi surface", "report": ["Fermi surface at 300 K, on the structure that our DFT code relaxed, by BoltzTraP2 on VASP's bands in r²SCAN without spin–orbit coupling.", "The plasma frequency is 3.00 eV along a, 2.50 along b and 2.45 along c, with a root mean square of 2.66. The root-mean-square velocity is 2.44 × 10⁵ m/s.", "With one mean free path for all electrons, the resistivity times that path is 15.6 × 10⁻¹⁶ Ω m² along a, 19.3 along b and 21.1 along c, with a harmonic mean of 18.4.", "The mean plasma frequency is 1.74 eV for the majority spin and 2.01 eV for the minority spin, which add in squares. In this sum the two have 0.45 and 0.49 states per eV and atom, with root-mean-square velocities of 2.31 and 2.54 × 10⁵ m/s. With one relaxation time, the current's spin polarisation is 15%, in favour of the minority spin.", "Each run chooses its own uniform k-mesh, which here has 9,120 points, so part of any difference from another run may be the mesh's."], "run_times": {"this_calculation": ["BoltzTraP2, band interpolation and Boltzmann transport, 4 runs (8 atoms): from 6 s (21 bands, 88 irreducible k-points) to 10 s (24 bands, 1,400 irreducible k-points) on 4 vCPUs (AMD EPYC), summing to 28 s."]}}], "notes_on_the_results": {"notes": ["The plasma frequency is 2.94 eV along a, 2.47 along b and 2.44 along c, with a root mean square of 2.62.", "The resistivity times λ is 15.7 × 10⁻¹⁶ Ω m² along a, 20.0 along b and 21.5 along c, with a harmonic mean of 18.8.", "The mean plasma frequency is 1.69 eV for the majority spin and 2.00 eV for the minority spin, which add in squares. In these sums the two spins have 0.44 and 0.50 states per eV and atom, with root-mean-square velocities of 2.27 and 2.53 × 10⁵ m/s. With one relaxation time, the current's spin polarisation is 17%, in favour of the minority spin.", "The remaining notes are on the crystal's structure and ground state.", "The magnetic order is undecided, since the lowest states are too close to rank with confidence. DFT often gives a metal weak moments that the real one lacks, so this one's may not be real."]}, "run_times": {"this_property": ["Our DFT code, r²SCAN single point with band energies, 5 runs (8 atoms, 576 k-points, spin-polarised): from 45 s (bands at 88 k-points) to 73 s (bands at 562 k-points) on 16 vCPUs (AMD EPYC), summing to 4.9 min.", "BoltzTraP2, band interpolation and Boltzmann transport, 3 runs (8 atoms): from 7 s (20 bands, 88 irreducible k-points) to 9 s (23 bands, 562 irreducible k-points) on 4 vCPUs (AMD EPYC), summing to 23 s.", "Together these used 80 vCPU-minutes."]}}